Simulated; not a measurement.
{"step": "Al(C2H5)2Cl* → Al(C2H5)Cl* + C2H5*", "face": "θ-CuAl₂(101)", "about": "Part of a network of reactions for the thermal atomic layer deposition of CuAl2 on itself. The slab was cut from the crystal at rev-vdW-DF2's lattice (a = 6.044, c = 4.870 Å), and is 6.3 Å thick, with its lowest 42% of atoms held and Al and Cu outermost. In rev-vdW-DF2 its surface energy is 20% above that of the lowest face that was tried, (001), at chemical potentials midway between those of the film's equilibria with its two neighbouring solids. In rev-vdW-DF2's tests of this slab with Cl, CO and an adatom, a finer k-mesh than the energies' moved an energy of adsorption by up to 0.03 eV (2.5%), a wider cell (where the site was the same) by 0.01 eV (1.1%), and more held layers by 0.11 eV (10.4%), where the percentages are of those energies' mean size. By rev-vdW-DF2's static energies this ending would take up more Al even at the film's Al-poor limit, so a lone fragment here binds to a face that would probably be partly covered. The film is taken to be this form of the crystal, though it may grow in another, or be amorphous.", "method": "Plane-wave PAW DFT in our DFT code. rev-vdW-DF2 made the structures and vibrations, from starts that learned potentials proposed, and r²SCAN+rVV10, optB88-vdW and RPBE are single points on those structures. optB88-vdW is close kin to rev-vdW-DF2, so their agreement shows little, and RPBE has no dispersion, so it binds large fragments too weakly. A star marks what is adsorbed. Each fragment is alone in its cell on a clean face, where a film that grows is crowded and rough. Energies are electronic, with no zero-point energy unless they say so. The slab is Al48Cu24, with its lowest 30 atoms held, in a cell of 1.41 nm² by 25 Å, with a dipole correction. Its k-mesh is 2×2 shifted for structures and 3×3 shifted for energies, which are extrapolated from a Gaussian smearing of 0.2 eV. Each energy had a search for lower electronic states. rev-vdW-DF2's also tested for a magnet, and the other methods have spin only where it found one. Wavenumbers are with the slab held still, so by the reduced mass the stretch of a bond to one of its atoms is too low, by up to about half where that atom is much the lighter. Reactants and products are each at their lowest found, and apart, from runs that aren't among those timed here. Free molecules and solids were relaxed in rev-vdW-DF2 too, in cells and meshes of their own, and each method has one cutoff for them and the slab. Atoms count as bonded within 1.22 times the sum of their covalent radii plus 0.1 Å, and hollows of different stacking aren't told apart.", "search": "The learned potential PET-MAD began 18 scans and 40 guesses with the bonds half made, and refined the lowest, which it also tried at 24 other places. Another learned potential climbed from 32 copies of the lowest tops. DFT tried 3 of the lowest paths, and a lower one may exist. Moves between sites and conformers are taken to be faster than the step. One calculator jumped between all these structures, which is the likely cause of any warning on its trajectory's energy.", "known_errors": ["Against 15 barriers of small molecules on Ru, Rh, Ir and NiAl, derived from measurements (three are those of functionals that match molecular beams, one of them RPBE), the mean absolute error was 0.41 eV (46% of the mean size) in rev-vdW-DF2, 0.50 (55%) in r²SCAN+rVV10, 0.35 (39%) in optB88-vdW and 0.16 (18%) in RPBE. On average rev-vdW-DF2 put the 7 from the gas 0.56 eV (77%) too low, the 5 splittings on the surface 0.29 eV (31%) too low and the 3 recombinations 0.28 eV (22%) too high. In rev-vdW-DF2, 29 differences between them of over 0.2 eV (0.87 on average) were 58% off, and 86% had the right sign. So rev-vdW-DF2 missed our pass mark (0.2 eV and 25%, with differences under 50% off and 85% right in sign). RPBE met it. Trends between faces are barely tested. No measured case had a halogen, a precursor or a large ligand, or was on Mo or a silicide.", "In all 26 whole reactions that were checked against tabulated enthalpies (of metal halides, carbonyls and RuO₄), all four methods put the way from the gaseous precursor to the film too far uphill, by a mean 1.6 to 1.9 eV a molecule (47% to 57% of the mean size). Their spread doesn't show this error, and how it's shared among the steps is unknown.", "A random 162 steps were searched again on PET-MAD alone, about three times as hard and from another seed. In rev-vdW-DF2 its top was over 0.1 eV lower (about 14% of a typical barrier) in 24, and that much higher in 11. Only 10 of the lower ones were converged saddles that lead to the products, and those were at most 0.5 eV lower.", "As a test of the program alone, VASP made r²SCAN+rVV10 single points on the same structures for 1099 steps of smaller fragments without spin. Its barriers differed from our DFT code's by a mean 0.004 eV (0.6% of their mean size), and by at most 0.03."], "outcome": "The top is a saddle that was converged on DFT's forces, with a negative curvature along its mode. DFT relaxations from its two sides gave the structures before and after it. Those could stop at 0.05 eV/Å, so either may be a shelf and no true minimum. The saddle's mode hardly changes the reacting Al–C distance, so it's mainly another motion, such as a turn, a slide or an approach to the slab.", "top_above_the_reactants_eV": {"rev-vdW-DF2": 0.42, "r²SCAN+rVV10": 0.49, "optB88-vdW": 0.45, "RPBE": 0.49, "range": "0.07 eV, 15% of their mean size (0.07 eV without RPBE)"}, "top_above_the_free_molecule_eV": {"rev-vdW-DF2": -1.03, "r²SCAN+rVV10": -1.19, "optB88-vdW": -1.08, "RPBE": 0.1, "range": "1.29 eV, 152% of their mean size (0.16 eV without RPBE)", "signs": "differ, but only by RPBE's"}, "reaction_energy_eV": {"rev-vdW-DF2": 0.02, "r²SCAN+rVV10": -0.03, "optB88-vdW": 0.07, "RPBE": -0.07, "range": "0.14 eV, of values near zero (0.10 eV without RPBE)", "signs": "differ, but only by RPBE's"}, "rates": {"about": "By transition-state theory, at kT/h over the highest in free energy of the top and the two sides, with no tunnelling, diffusion or count of equivalent paths. Where two fragments meet, a constant is per site, and is to be multiplied by both coverages. The adsorbate's atoms vibrate harmonically on a rigid slab, with imaginary modes and those under 50 cm⁻¹ raised to that, which understates the entropy of what is loosely bound.", "°C": [200, 300, 400], "forward": {"rev-vdW-DF2_zero_point_change_to_the_top_eV": -0.01, "rev-vdW-DF2_prefactor_over_the_top_at_300_°C_per_s": "1.2e+12", "log10_rate_constant_per_s": {"rev-vdW-DF2": [7.7, 8.5, 9.0], "r²SCAN+rVV10": [7.0, 7.9, 8.5], "optB88-vdW": [7.4, 8.3, 8.8], "RPBE": [6.9, 7.8, 8.5], "range": [0.8, 0.7, 0.5], "range_without_RPBE": [0.7, 0.6, 0.5]}}, "backward": {"rev-vdW-DF2_zero_point_change_to_the_top_eV": -0.01, "rev-vdW-DF2_prefactor_over_the_top_at_300_°C_per_s": "6.0e+11", "log10_rate_constant_per_s": {"rev-vdW-DF2": [7.6, 8.3, 8.8], "r²SCAN+rVV10": [6.4, 7.3, 8.0], "optB88-vdW": [7.9, 8.5, 9.0], "RPBE": [5.8, 6.9, 7.6], "range": [2.1, 1.6, 1.4], "range_without_RPBE": [1.5, 1.2, 1.0]}}, "from_the_gas": {"about": "Of an ideal gas that is trapped at every collision, and then either leaves or takes this step, on 15 sites a nm².", "collisions_per_site_and_s_at_10_Pa": [7400.0, 6700.0, 6200.0], "log10_chance_per_collision": {"rev-vdW-DF2": [0.0, 0.0, 0.0], "r²SCAN+rVV10": [0.0, 0.0, 0.0], "optB88-vdW": [0.0, 0.0, 0.0], "RPBE": [-6.6, -6.3, -6.1], "range": [6.6, 6.3, 6.1], "range_without_RPBE": [0.0, 0.0, 0.0]}}}, "in_rev-vdW-DF2": {"apart": {"Al(C2H5)2Cl*": "Al to 1 Al and 1 Cu; Cl to 1 Al", "Al(C2H5)Cl*": "Al to 1 Al and 1 Cu; Cl to 1 Al", "C2H5*": "C to 1 Al"}, "along_the_path": {"before": {"eV_against_the_top_on_the_structures_mesh": -0.04, "parting_Al1–C9_Å": 2.01, "bonded": "Al to 1 Al and 1 Cu; Cl to 1 Al"}, "top": {"eV_against_the_top_on_the_structures_mesh": 0.0, "parting_Al1–C9_Å": 2.07, "bonded": "Al to 1 Al and 1 Cu; Cl to 1 Al"}, "after": {"eV_against_the_top_on_the_structures_mesh": -0.38, "parting_Al1–C9_Å": 3.79, "bonded": "Al to 1 Al and 1 Cu; C to 1 Al"}}, "at_the_top": {"bonds_to_the_slab_Å": {"Al1–Cu(s)": [2.49], "Al1–Al(s)": [2.76], "Cl16–Al(s)": [2.6]}, "own_bonds_Å": {"Al1–C2": 1.98, "C2–C5": 1.53, "Al1–C9": 2.07, "C9–C12": 1.53, "Al1–Cl16": 2.28}, "bader_charge_e": -0.21, "bader_charges_e": {"Al1": 2.13, "C2": -0.64, "C5": 0.03, "C9": -0.74, "C12": 0.03, "Cl16": -0.86}, "work_function_eV": {"clean": 4.6, "with_it": 4.44}, "d_band_centre_of_the_bonded_atoms_when_clean_eV": -3.3, "largest_move_of_a_slab_atom_Å": 0.34, "wavenumbers_cm-1": "50i 45 50 67 81 86 94 111 118 126 170 218 241 253 283 335 475 511 580 595 859 899 926 939 982 1006 1154 1165 1187 1215 1355 1366 1377 1388 1432 1434 1440 1448 2817 2871 2888 2902 2908 2925 2959 2961 2968 3006", "structure_Å": "Al1 0.00 0.00 2.02; C2 -1.54 -0.12 3.26; H3 -1.09 -0.05 4.26; H4 -1.91 -1.16 3.17; C5 -2.69 0.87 3.13; H6 -2.35 1.92 3.17; H7 -3.23 0.74 2.17; H8 -3.44 0.75 3.93; C9 1.37 -1.48 2.49; H10 1.34 -2.47 1.99; H11 0.89 -1.72 3.46; C12 2.82 -1.05 2.72; H13 3.32 -0.73 1.78; H14 3.43 -1.87 3.14; H15 2.89 -0.20 3.41; Cl16 1.16 1.95 2.22; Cu(s) -0.62 0.32 -0.37; Al(s) 1.05 -1.42 -0.10; Al(s) 1.37 1.94 -0.36"}}, "notes": ["No barrier was sought between the gas and its adsorbed state."], "run_times": ["a search for a fragment's poses with the learned potential PET-MAD (88 atoms): 765 s on 16 vCPUs (AMD EPYC).", "a search for a step's saddles with the learned potential PET-MAD (88 atoms): 1,310 s on 16 vCPUs (AMD EPYC).", "rev-vdW-DF2 search for a saddle and its ends in our DFT code, with the learned potential PET-MAD choosing the steps, 3 runs (88 atoms): 379 to 2,638 s each on 16 vCPUs (AMD EPYC, Intel Xeon).", "rev-vdW-DF2 relaxation of a slab in our DFT code (72 atoms): 53 s on 16 vCPUs (Intel Xeon).", "rev-vdW-DF2 single point on a slab in our DFT code, with a search for lower electronic states, 3 runs (72 to 88 atoms): 18 to 334 s each on 16 vCPUs (AMD EPYC, Intel Xeon).", "r²SCAN+rVV10 single point on a slab in our DFT code, with a search for lower electronic states, 2 runs (72 to 88 atoms): 197 to 322 s each on 16 vCPUs (AMD EPYC, Intel Xeon).", "optB88-vdW single point on a slab in our DFT code, with a search for lower electronic states, 2 runs (72 to 88 atoms): 32 to 74 s each on 16 vCPUs (Intel Xeon).", "RPBE single point on a slab in our DFT code, with a search for lower electronic states, 2 runs (72 to 88 atoms): 27 to 91 s each on 16 vCPUs (AMD EPYC, Intel Xeon).", "searches for saddles and their ends with a learned potential, and not DFT (88 atoms): 12 s on one shared H100.", "rev-vdW-DF2 relaxation of a held top in our DFT code, with the learned potential PET-MAD choosing the steps (88 atoms): 104 s on 16 vCPUs (Intel Xeon).", "rev-vdW-DF2 force constants of an adsorbate by finite differences in our DFT code, 3 runs (88 atoms): 452 to 1,304 s each on 16 vCPUs (AMD EPYC, Intel Xeon)."]}